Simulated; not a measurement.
{"material": "ZrNi₃ on 4H-SiC(000-1)", "family": "contacts to silicon carbide", "design": {"semiconductor": "4H-SiC", "face": "(000-1)", "contact": "ZrNi3"}, "name": "ZrNi₃ on 4H-SiC(000-1)", "semiconductor": "4H-SiC", "semiconductor_face": "(000-1)", "contact": "ZrNi3", "contact_structure": "relaxed from COD 1523228", "contact_space_group": "P6_3/mmc", "spin": "none, so any magnetic order is left out", "terminating_element": null, "segregated_element": null, "method": "Periodic cells of alternating semiconductor and contact, each with two interfaces and its own orientation of the contact, which takes the strain. The learned potential PET-MAD chose each cell's endings and arrangement. Our DFT code then relaxed all but the semiconductor's middle in r²SCAN (PAW, 480 eV). A barrier joins r²SCAN's Fermi level to the bulk's HSE06 band edges through the electrostatic potential in that middle, with spin–orbit coupling in the valence edge. It is the named face's, and the interface energy is the mean of that face's and the opposite one's. The interface energy is against the bulk semiconductor and the strained contact, whose strain energy is the learned potential's, at the chemical potentials given, which are in the middle of any range that is left free, and against the pure element for any added atoms. That with no reservoir has each cell at the potentials that favour it least, of those that the two crystals allow. A relaxation has settled once its forces are under 0.12 eV/Å and the next step promises under 0.03 eV, or once they are under 0.35 eV/Å and two steps have gained under 0.03 eV.", "check_against_measurements": {"summary": "This method failed its comparison with measurements on such contacts. Against 8 published barriers of cleanly laid or reacted contacts on bare 6H-SiC, it was 0.39 eV off (root mean square), and 0.18 eV too high on average. Seven more, on oxygen-covered 3C-SiC, were 0.71 eV too low. Over all 15, the difference between two contacts was 0.51 eV off, which is worse than the 0.41 eV of predicting none, and had the right sign in only 12 of 23 pairs that differ by 0.2 eV or more. Most compounds, and interface energies, are unchecked. The calculated gaps are 0.11 to 0.14 eV under the measured ones in Hara's thesis (Kyoto University). So these values are this method's, and aren't known to be a real contact's.", "properties": {}}, "notes": ["with one cell, the barrier is that of the arrangement found, and another search could give a different one", "on this polar face the barrier is rough, as the potential's slope in the semiconductor's middle is followed in a straight line to the face", "every interface is clean and at 0 K; the search lets the outer 3 to 4 Å of each crystal mix, which for a reactive metal can take up most or all of the contact, as that may be only 11 Å thick", "the search is short and can miss the lowest arrangement, and the barriers have no image lowering or band bending", "the k-mesh is shifted to leave out the zone's centre, so states at a band's very edge aren't sampled; a negative barrier means that the Fermi level lies in the band, and its size is rough", "VASP supplied the band edges' small steps from the k-mesh to the true extrema, and the spin–orbit shift", "the search could add or remove outer atoms, so the element that meets the contact needn't be the one that usually ends this face"], "electron_barrier_eV": 1.51, "hole_barrier_eV": 1.63, "hse06_band_gap_eV": 3.14, "interface_energy_J_per_m2": 0.94, "interface_energy_with_no_reservoir_J_per_m2": 1.6, "values_are": "means over the cells", "cells_without_a_result": 0, "barrier_standard_error_eV": 0.27, "barrier_standard_error_is": "from the 0.27 eV by which such a contact's cells usually scatter", "chemical_potentials_against_the_elements_eV": {"Si": -0.36, "C": -0.36, "Zr": -0.89, "Ni": -0.3}, "cells": [{"contact_face": "(0001)", "contact_strains_percent": [1.1, 1.1], "area_angstrom2": 24.6, "formula": "C24Ni19Si28Zr7", "electron_barrier_eV": 1.51, "hole_barrier_eV": 1.63, "interface_energy_J_per_m2": 0.94, "rough_electron_barrier_at_the_opposite_face_eV": 1.44, "k_mesh": [6, 6, 1], "largest_force_eV_per_angstrom": 0.073, "relaxation_settled": true, "thickest_mixed_layer_angstrom": 1.2, "contact_atoms": 26, "contact_atoms_over_3.6_angstrom_from_the_semiconductors": 12, "structure_from_the_learned_potential": {"lattice_angstrom": [[4.614, 2.664, 0.0], [-4.614, 2.664, 0.0], [0.568, 0.357, 36.592]], "species": ["Zr", "Ni", "Ni", "Ni", "Si", "Ni", "Ni", "Zr", "Si", "Si", "Si", "C", "C", "C", "Si", "Si", "Si", "C", "C", "C", "Si", "Si", "Si", "C", "C", "C", "Si", "Si", "Si", "C", "C", "C", "Si", "Si", "Si", "C", "C", "C", "Si", "Si", "Si", "C", "C", "C", "Si", "Si", "Si", "C", "C", "C", "Si", "Si", "Si", "C", "C", "C", "Si", "Si", "Zr", "Ni", "Ni", "Si", "Ni", "Ni", "Ni", "Zr", "Ni", "Ni", "Ni", "Zr", "Ni", "Ni", "Ni", "Zr", "Ni", "Ni", "Ni", "Zr"], "cartesian_positions_angstrom": [[0.146, 3.592, -14.846], [2.4, 2.184, -14.776], [0.224, 0.951, -14.766], [-2.244, 2.374, -14.73], [-1.744, 3.577, -12.708], [-3.849, 2.31, -12.648], [0.94, 2.202, -12.649], [-1.466, 0.951, -12.586], [1.459, 2.624, -10.44], [-4.522, 2.626, -10.428], [-1.544, 2.734, -10.356], [3.077, 3.547, -9.906], [0.002, 3.557, -9.714], [-3.075, 3.56, -9.693], [3.077, 3.552, -7.928], [0.002, 3.555, -7.849], [-3.076, 3.557, -7.84], [-0.014, 1.773, -7.254], [1.551, 4.434, -7.256], [3.078, 1.793, -7.253], [-0.008, 1.775, -5.354], [1.545, 4.437, -5.355], [-1.537, 4.45, -5.353], [1.538, 0.89, -4.728], [-1.538, 0.89, -4.714], [0.0, 3.554, -4.727], [1.538, 0.888, -2.832], [-1.538, 0.888, -2.832], [0.0, 3.552, -2.832], [-1.538, 2.664, -2.209], [0.0, 0.0, -2.209], [1.538, 2.664, -2.209], [-1.538, 2.664, -0.315], [0.0, 0.0, -0.315], [1.538, 2.664, -0.315], [1.538, 0.888, 0.315], [-1.538, 0.888, 0.315], [0.0, 3.552, 0.315], [1.538, 0.888, 2.203], [-1.538, 0.888, 2.203], [0.0, 3.552, 2.203], [0.0, 1.776, 2.826], [1.538, 4.44, 2.826], [-1.538, 4.44, 2.826], [-0.001, 1.777, 4.721], [1.539, 4.438, 4.721], [-1.539, 4.438, 4.723], [1.532, 0.884, 5.352], [-1.535, 0.885, 5.356], [0.001, 3.555, 5.357], [1.498, 0.863, 7.241], [-1.506, 0.865, 7.248], [0.0, 3.588, 7.251], [-1.544, 2.664, 7.816], [1.538, 2.654, 7.826], [-0.004, -0.002, 7.933], [-1.532, 2.756, 9.669], [1.628, 2.581, 9.682], [-0.066, 5.254, 10.294], [-2.302, 1.359, 11.208], [0.043, 2.5, 11.213], [-2.403, 3.895, 11.628], [3.022, 2.624, 13.25], [-1.551, 2.612, 13.306], [0.707, 1.299, 13.324], [0.712, 3.991, 13.432], [-0.97, 3.968, 15.424], [-3.068, 2.757, 15.434], [1.54, 2.528, 15.427], [-0.834, 1.294, 15.527], [-1.664, 2.742, 17.575], [2.948, 2.524, 17.575], [0.826, 1.302, 17.577], [0.703, 3.967, 17.556], [-0.957, 3.961, 19.693], [-3.078, 2.741, 19.695], [1.536, 2.525, 19.686], [-0.833, 1.303, 19.684]]}, "structure_relaxed_in_r2scan": {"lattice_angstrom": [[4.614, 2.664, 0.0], [-4.614, 2.664, 0.0], [0.541, 0.358, 36.561]], "species": ["Zr", "Ni", "Ni", "Ni", "Si", "Ni", "Ni", "Zr", "Si", "Si", "Si", "C", "C", "C", "Si", "Si", "Si", "C", "C", "C", "Si", "Si", "Si", "C", "C", "C", "Si", "Si", "Si", "C", "C", "C", "Si", "Si", "Si", "C", "C", "C", "Si", "Si", "Si", "C", "C", "C", "Si", "Si", "Si", "C", "C", "C", "Si", "Si", "Si", "C", "C", "C", "Si", "Si", "Zr", "Ni", "Ni", "Si", "Ni", "Ni", "Ni", "Zr", "Ni", "Ni", "Ni", "Zr", "Ni", "Ni", "Ni", "Zr", "Ni", "Ni", "Ni", "Zr"], "cartesian_positions_angstrom": [[0.162, 3.59, -14.824], [2.433, 2.196, -14.774], [0.236, 0.939, -14.756], [-2.223, 2.355, -14.717], [-1.795, 3.572, -12.724], [-3.832, 2.29, -12.625], [0.93, 2.197, -12.643], [-1.441, 0.935, -12.539], [1.441, 2.626, -10.446], [-4.516, 2.624, -10.423], [-1.549, 2.749, -10.363], [3.075, 3.552, -9.913], [-0.009, 3.559, -9.708], [-3.074, 3.566, -9.686], [3.074, 3.553, -7.928], [-0.004, 3.557, -7.852], [-3.075, 3.558, -7.841], [-0.014, 1.773, -7.251], [1.547, 4.434, -7.251], [3.076, 1.796, -7.245], [-0.01, 1.774, -5.356], [1.543, 4.435, -5.354], [-1.539, 4.451, -5.352], [1.536, 0.889, -4.727], [-1.539, 0.89, -4.713], [-0.002, 3.552, -4.725], [1.538, 0.888, -2.832], [-1.538, 0.888, -2.832], [0.0, 3.552, -2.832], [-1.538, 2.664, -2.209], [0.0, 0.0, -2.209], [1.538, 2.664, -2.209], [-1.538, 2.664, -0.315], [0.0, 0.0, -0.315], [1.538, 2.664, -0.315], [1.538, 0.888, 0.315], [-1.538, 0.888, 0.315], [0.0, 3.552, 0.315], [1.538, 0.888, 2.203], [-1.538, 0.888, 2.203], [0.0, 3.552, 2.203], [0.0, 1.776, 2.826], [1.538, 4.44, 2.826], [-1.538, 4.44, 2.826], [0.001, 1.778, 4.723], [1.54, 4.441, 4.723], [-1.538, 4.44, 4.726], [1.534, 0.887, 5.353], [-1.533, 0.888, 5.356], [0.004, 3.556, 5.355], [1.498, 0.869, 7.248], [-1.51, 0.868, 7.255], [-0.004, 3.59, 7.251], [-1.547, 2.672, 7.817], [1.535, 2.658, 7.826], [-0.006, -0.002, 7.945], [-1.499, 2.72, 9.659], [1.608, 2.629, 9.674], [-0.094, 5.279, 10.362], [-2.342, 1.416, 11.195], [0.053, 2.516, 11.208], [-2.421, 3.894, 11.581], [3.045, 2.605, 13.21], [-1.554, 2.617, 13.288], [0.706, 1.275, 13.308], [0.728, 3.964, 13.401], [-0.959, 3.962, 15.404], [-3.07, 2.743, 15.414], [1.542, 2.523, 15.406], [-0.835, 1.292, 15.488], [-1.661, 2.729, 17.554], [2.955, 2.531, 17.554], [0.823, 1.297, 17.558], [0.703, 3.961, 17.54], [-0.947, 3.96, 19.668], [-3.078, 2.73, 19.682], [1.534, 2.534, 19.672], [-0.83, 1.302, 19.687]]}}], "notes_on_the_results": {"notes": ["the search could add or remove atoms at the chemical potentials given, as if from a reservoir, and the interface energy includes what that gained; had the two crystals been their only source, with pure elements left over, the same cells would give 1.60 J/m², or less if those elements reacted in turn"]}, "run_times": ["structure search with the learned potential PET-MAD (78 atoms): 503 s on 16 vCPUs (AMD EPYC).", "r²SCAN relaxation in our DFT code (78 atoms): 58 s on 16 vCPUs (AMD EPYC).", "r²SCAN single point in our DFT code (78 atoms): 359 s on 16 vCPUs (Intel Xeon)."]}